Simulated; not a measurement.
{"formula": "TaCoNi6", "space_group": "P4/mmm", "property": "altermagnetism and spin splitting", "method": {"name": "r²SCAN", "program": "dft", "known_error": "Its classing of a given order agreed with a second analysis for all 137 antiferromagnets in our tests, so it is as sure as the calculated order and structure."}, "notes": ["The values leave out spin–orbit coupling.", "The remaining notes are on the crystal's structure and ground state.", "r²SCAN puts the magnetic metals Cr, Fe and Co too low in energy beside many of their compounds, so one that has been made can seem unstable, most of all where that element is among its competing phases.", "r²SCAN can give a metal moments that are too large, or that the real one lacks, and can choose the wrong order."], "structure": {"cell": {"a": 5.067, "c": 3.539}, "sites": [["Ta", "1a", 0, 0, 0], ["Co", "1c", 0.5, 0.5, 0], ["Ni", "2f", 0, 0.5, 0], ["Ni", "4k", 0.2549, 0.2549, 0.5]], "relaxed_in": "r²SCAN", "starting_structure": "a calculated one from the Alexandria database"}, "values": {"is_altermagnet": false, "largest_spin_moment_within_a_sphere_μB": 2.15}, "ground_state": {"method": "r²SCAN", "program": "dft", "energy_above_hull_meV_per_atom": 48, "magnetic_order": "antiferromagnetic"}, "notes_on_the_results": {"notes": ["In the calculated order, spins are parallel out to 3.54 Å, and opposed in half of the Co–Co pairs at 5.07 Å and in half at 6.18 Å. The real crystal's pattern can be another.", "It isn't an altermagnet, since a translation takes one spin's atoms to the other's, which makes the two spins' bands the same at every k-point. None of the orders that were searched is one."]}}